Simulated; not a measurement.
{"formula": "V4Sn2CN", "space_group": "P-3m1", "property": "plasma frequency and Fermi velocity", "method": {"name": "r²SCAN", "program": "The DFT code and BoltzTraP2 26.3.1", "known_error": "In our tests on 28 metals, its plasma frequencies missed the measured ones by 13% in the median and were mostly too high, most of all in the magnets Fe and FeSn, at 1.7 and 2.6 times the measured."}, "notes": ["BoltzTraP2 interpolated the bands from 1286 irreducible k-points. The sums over the Fermi surface are at 300 K, without spin–orbit coupling. The plasma frequency is Drude's, unscreened. All electrons are taken to have one mean free path λ, which isn't calculated. Correlations that make electrons heavier are left out.", "These are the figures of the magnetic order that is given, and can change much with that order.", "The remaining notes are on the crystal's structure and ground state.", "r²SCAN can give a metal moments that are too large, or that the real one lacks, and can choose the wrong order."], "values": {"plasma_frequency_eV": 3.52, "rms_fermi_velocity_1e5_m_per_s": 3.58, "resistivity_times_mean_free_path_1e-16_ohm_m2": 15.8, "lowest_plasma_frequency_eV": 2.29, "highest_plasma_frequency_eV": 3.99, "resistivity_times_mean_free_path_along_best_axis_1e-16_ohm_m2": 11.9, "resistivity_times_mean_free_path_along_worst_axis_1e-16_ohm_m2": 46.7}, "structure": {"cell": {"a": 3.12, "c": 12.949}, "sites": [["V", "2d", "1/3", "2/3", 0.0766], ["V", "2d", "1/3", "2/3", 0.4261], ["Sn", "2d", "1/3", "2/3", 0.7503], ["C", "1a", 0, 0, 0], ["N", "1b", 0, 0, 0.5]], "relaxed_in": "r²SCAN", "starting_structure": "a calculated one from the Open Quantum Materials Database"}, "ground_state": {"method": "r²SCAN", "program": "dft", "energy_above_hull_meV_per_atom": 85, "magnetic_order": "antiferromagnetic"}, "notes_on_the_results": {"notes": ["The plasma frequency is 3.99 eV in the ab plane and 2.29 along c, with a root mean square of 3.52. On their own k-mesh, these sums have 0.51 states per eV and atom at the Fermi level.", "The resistivity times λ is 11.9 × 10⁻¹⁶ Ω m² in the ab plane and 46.7 along c, with a harmonic mean of 15.8."]}, "run_times": {"this_property": ["r²SCAN single point with band energies, 8 runs (8 atoms, 972 k-points, spin-polarised): from 23 s (bands at 100 k-points) to 40 s (bands at 181 k-points) on 16 vCPUs, summing to 4.4 min.", "BoltzTraP2, band interpolation and Boltzmann transport, 4 runs (8 atoms, 12 bands): from 6 s (100 irreducible k-points) to 17 s (1,286 irreducible k-points) on 4 vCPUs (Intel Xeon), summing to 37 s.", "Together these used 73 vCPU-minutes."]}}